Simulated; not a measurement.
{"formula": "Mg7Mn5O12", "space_group": "P3m1", "property": "dielectric response", "method": {"name": "r²SCAN+U (U = 1.7 eV on Mn) finite displacements for the vibrations and the Born charges, by forces and Berry phases, and HSE06 perturbation theory for the electronic permittivity, at 0 K, in its magnetic order and averaged over that order's domains", "program": "dft", "known_error": "In our tests of this method on magnetic insulators in which HSE06 gave a value, most of them with a U, the electronic permittivity was typically 5% from the measured one (12 crystals, whose mean errors reached 10%), and the static one typically 7% (15, many measured at room temperature, whose mean errors reached 21%)."}, "notes": ["Perturbation theory here doesn't take r²SCAN with spin, so the electronic permittivity is HSE06's, on the same structure.", "The indices and the reflectance, at normal incidence, hold well below the gap and above the vibrations, and the polarisability is by Clausius and Mossotti's relation. A single permittivity is a mean over directions, and the single index and the reflectance follow from the mean electronic permittivity. The principal indices are listed lowest first, and the birefringence is their spread.", "Tensors have x along a and y in the plane of a and b, and a Born tensor is that of the atom at its site's listed position, with a row for each direction of the field. An element's sites are numbered in the structure's order.", "The listed frequencies are harmonic, at Γ and transverse, with each degenerate set given once. Stability away from Γ wasn't calculated.", "The static permittivity is for a cell that keeps its shape, so it leaves out any part from a piezoelectric strain.", "The remaining notes are on the crystal's structure and ground state.", "In our tests on oxides of divalent Mn or Ni, the gap in r²SCAN with a U was mostly too narrow, by up to 1.8 eV.", "r²SCAN+U can choose the wrong magnetic order, or give one to a crystal that really has none."], "caution": "The crystal's structure or ground state is in some doubt; see the notes after the results.", "values": {"static_permittivity": 13.9, "electronic_permittivity": 3.62, "ionic_permittivity": 10.3, "refractive_index": 1.9, "principal_refractive_indices": [1.887, 1.911, 1.911], "birefringence": 0.024, "reflectance_below_the_gap": 0.097, "electronic_polarisability_Å3_per_formula_unit": 26.7, "static_permittivity_tensor": [[14.0, 0, 0], [0, 14.0, 0], [0, 0, 13.6]], "electronic_permittivity_tensor": [[3.65, 0, 0], [0, 3.65, 0], [0, 0, 3.56]], "born_charges_e": [{"site": "Mg1", "mean": 2.12, "tensor": [[2.01, 0, 0], [0, 2.01, 0], [0, 0, 2.35]]}, {"site": "Mg2", "mean": 2.13, "tensor": [[2.0, 0, 0], [0, 2.0, 0], [0, 0, 2.4]]}, {"site": "Mg3", "mean": 2.11, "tensor": [[2.02, 0, 0], [0, 2.02, 0], [0, 0, 2.29]]}, {"site": "Mg4", "mean": 2.11, "tensor": [[2.02, 0, 0], [0, 2.02, 0], [0, 0, 2.29]]}, {"site": "Mg5", "mean": 2.13, "tensor": [[2.0, 0, 0], [0, 2.0, 0], [0, 0, 2.4]]}, {"site": "Mg6", "mean": 2.12, "tensor": [[2.01, 0, 0], [0, 2.01, 0], [0, 0, 2.35]]}, {"site": "Mg7", "mean": 2.13, "tensor": [[2.0, 0, 0], [0, 2.0, 0], [0, 0, 2.4]]}, {"site": "Mn1", "mean": 2.2, "tensor": [[2.35, 0, 0], [0, 2.35, 0], [0, 0, 1.92]]}, {"site": "Mn2", "mean": 2.2, "tensor": [[2.35, 0, 0], [0, 2.35, 0], [0, 0, 1.92]]}, {"site": "Mn3", "mean": 2.24, "tensor": [[2.35, 0, 0], [0, 2.35, 0], [0, 0, 2.02]]}, {"site": "Mn4", "mean": 2.2, "tensor": [[2.35, 0, 0], [0, 2.35, 0], [0, 0, 1.92]]}, {"site": "Mn5", "mean": 2.21, "tensor": [[2.35, 0, 0], [0, 2.35, 0], [0, 0, 1.93]]}, {"site": "O1", "mean": -2.13, "tensor": [[-2.0, 0, 0], [0, -2.0, 0], [0, 0, -2.4]]}, {"site": "O2", "mean": -2.18}, {"site": "O3", "mean": -2.17, "tensor": [[-2.33, 0, 0], [0, -2.33, 0], [0, 0, -1.86]]}, {"site": "O4", "mean": -2.17, "tensor": [[-2.33, 0, 0], [0, -2.33, 0], [0, 0, -1.86]]}, {"site": "O5", "mean": -2.13, "tensor": [[-2.0, 0, 0], [0, -2.0, 0], [0, 0, -2.4]]}, {"site": "O6", "mean": -2.17, "tensor": [[-2.18, 0, 0], [0, -2.18, 0], [0, 0, -2.15]]}, {"site": "O7", "mean": -2.17, "tensor": [[-2.19, 0, 0], [0, -2.19, 0], [0, 0, -2.13]]}, {"site": "O8", "mean": -2.18, "tensor": [[-2.19, 0, 0], [0, -2.19, 0], [0, 0, -2.17]]}, {"site": "O9", "mean": -2.13, "tensor": [[-2.01, 0, 0], [0, -2.01, 0], [0, 0, -2.38]]}, {"site": "O10", "mean": -2.13, "tensor": [[-2.01, 0, 0], [0, -2.01, 0], [0, 0, -2.39]]}, {"site": "O11", "mean": -2.17, "tensor": [[-2.19, 0, 0], [0, -2.19, 0], [0, 0, -2.14]]}, {"site": "O12", "mean": -2.17, "tensor": [[-2.19, 0, 0], [0, -2.19, 0], [0, 0, -2.13]]}], "infrared_active_frequencies_cm-1": [49, 49, 92, 93, 96, 98, 125, 134, 166, 170, 178, 178, 196, 215, 248, 259, 269, 281, 281, 315, 315, 318, 332, 333, 339, 351, 351, 355, 362, 365, 366, 381, 387, 423, 488, 542, 560, 561, 570, 574, 600, 631, 648, 654, 670, 676], "permittivity_that_each_adds": [0.0, 0.02, 0.03, 0.0, 0.02, 0.0, 0.01, 0.04, 0.21, 0.31, 0.01, 0.22, 0.0, 0.0, 0.04, 0.0, 0.03, 0.22, 1.55, 0.0, 0.0, 2.6, 0.01, 0.56, 0.09, 0.02, 1.6, 0.01, 0.24, 0.0, 1.79, 0.49, 0.07, 0.02, 0.0, 0.0, 0.0, 0.02, 0.0, 0.02, 0.01, 0.0, 0.0, 0.0, 0.01, 0.0], "other_optical_frequencies_cm-1": [], "highest_polar_longitudinal_frequency_cm-1": 691}, "structure": {"cell": {"a": 3.035, "c": 30.089}, "sites": [["Mg", "1a", 0, 0, 0], ["Mg", "1a", 0, 0, 0.2404], ["Mg", "1a", 0, 0, 0.4885], ["Mg", "1a", 0, 0, 0.7443], ["Mg", "1b", "1/3", "2/3", 0.0802], ["Mg", "1b", "1/3", "2/3", 0.3206], ["Mg", "1c", "2/3", "1/3", 0.1603], ["Mn", "1b", "1/3", "2/3", 0.5724], ["Mn", "1b", "1/3", "2/3", 0.8282], ["Mn", "1c", "2/3", "1/3", 0.4045], ["Mn", "1c", "2/3", "1/3", 0.6603], ["Mn", "1c", "2/3", "1/3", 0.9161], ["O", "1a", 0, 0, 0.1202], ["O", "1a", 0, 0, 0.3598], ["O", "1a", 0, 0, 0.6164], ["O", "1a", 0, 0, 0.8721], ["O", "1b", "1/3", "2/3", 0.2003], ["O", "1b", "1/3", "2/3", 0.4492], ["O", "1b", "1/3", "2/3", 0.705], ["O", "1b", "1/3", "2/3", 0.9608], ["O", "1c", "2/3", "1/3", 0.0401], ["O", "1c", "2/3", "1/3", 0.2805], ["O", "1c", "2/3", "1/3", 0.5278], ["O", "1c", "2/3", "1/3", 0.7835]], "relaxed_in": "r²SCAN+U (U = 1.7 eV on Mn)", "starting_structure": "a calculated one from the Materials Project"}, "ground_state": {"method": "r²SCAN+U", "program": "dft", "energy_above_hull_meV_per_atom": 16, "magnetic_order": "antiferromagnetic"}, "notes_on_the_results": {"notes": ["Of the 10.3 that the ions add to the mean permittivity, 2.60 comes from the vibration at 318 cm⁻¹ (kinetic energy 63% O, 24% Mn and 13% Mg), 1.79 from that at 366 cm⁻¹ (61% O and 39% Mg) and 1.60 from that at 351 cm⁻¹ (56% O and 43% Mg). The lowest vibration that adds 0.1 or more is at 166 cm⁻¹ (44% Mg, 29% Mn and 27% O), and adds 0.21. The polar vibrations' mean frequency, weighted by what each adds and taken over inverse squares, is 297 cm⁻¹. That leaves out those under 134 cm⁻¹, which together add only 0.09.", "The lowest optical vibration's kinetic energy is 56% Mn, 26% O and 18% Mg, and the highest one's 60% O and 40% Mg.", "For comparison, the crystal was relaxed again and calculated wholly in PBEsol, with a U of 3.9 eV on Mn. Its volume there is 0.5% larger. Its gap on the k-mesh is then 2.34 eV. That gives a mean electronic permittivity of 4.01 and a static one of 14.8, with the lowest vibration at 48 cm⁻¹. That relaxation, and any run in PBEsol with phonons or Berry phases, count in this record's times, but not in its values.", "The remaining notes are on the crystal's structure and ground state.", "In its magnetic order, a distortion strains the crystal by up to 0.4% and shifts atoms by up to 0.03 Å, which is averaged out in the structure that is given."]}, "run_times": {"this_property": ["r²SCAN+U finite-difference Γ-point phonons with their ground state (48 atoms, 45 k-points, spin-polarised): 86 min on 16 vCPUs (Intel Xeon).", "r²SCAN+U single point with Berry-phase polarisation, 97 runs (48 atoms, 120 k-points, spin-polarised): 50 s to 5.0 min each on 16 vCPUs, summing to 4.5 h.", "HSE06 single point (48 atoms, 18 k-points, spin-polarised): 3.1 min on 16 vCPUs (Intel Xeon).", "HSE06 DFPT permittivity and Born charges with their ground state (48 atoms, 18 k-points, further k-points of its own for the field's response, spin-polarised): 48 min on 32 vCPUs (Intel Xeon).", "PBEsol+U single point, 2 runs (48 atoms, spin-polarised): 23 s (32 k-points) and 57 s (72 k-points) on 16 vCPUs (Intel Xeon).", "PBEsol+U relaxation (48 atoms, 32 k-points, spin-polarised, 5 steps): 79 s on 16 vCPUs (Intel Xeon).", "PBEsol+U single point with band energies, 2 runs (48 atoms, 72 k-points, spin-polarised): 70 s (bands at 12 k-points) and 1.7 min (bands at 59 k-points) on 16 vCPUs (Intel Xeon).", "PBEsol+U DFPT Γ-point phonons, permittivity and Born charges with their ground state (48 atoms, 45 k-points, further k-points of its own for the field's response, spin-polarised): 14 min on 16 vCPUs (Intel Xeon).", "Together these used 127 vCPU-hours."]}}